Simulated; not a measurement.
{"formula": "ScCo6Al5", "space_group": "Cmmm", "property": "altermagnetism and spin splitting", "method": {"name": "r²SCAN", "program": "dft", "known_error": "Its classing of a given order agreed with a second analysis for all 137 antiferromagnets in our tests, so it is as sure as the calculated order and structure."}, "notes": ["The remaining notes are on the crystal's structure and ground state.", "r²SCAN puts the magnetic metals Cr, Fe and Co too low in energy beside many of their compounds, so one that has been made can seem unstable, most of all where that element is among its competing phases.", "r²SCAN can give a metal moments that are too large, or that the real one lacks, and can choose the wrong order."], "caution": "The crystal's structure or ground state is in some doubt; see the notes after the results.", "values": {"is_altermagnet": false, "largest_spin_moment_within_a_sphere_μB": 0.66}, "structure": {"cell": {"a": 4.091, "b": 12.275, "c": 5.733}, "sites": [["Sc", "2a", 0, 0, 0], ["Co", "4l", 0, 0.5, 0.2609], ["Co", "8n", 0, 0.1702, 0.2572], ["Al", "2d", 0, 0, 0.5], ["Al", "4i", 0, 0.3314, 0], ["Al", "4j", 0, 0.3347, 0.5]], "relaxed_in": "r²SCAN", "starting_structure": "a calculated one from the Alexandria database"}, "ground_state": {"method": "r²SCAN", "program": "dft", "energy_above_hull_meV_per_atom": 21, "magnetic_order": "antiferromagnetic"}, "notes_on_the_results": {"notes": ["In the calculated order, spins are opposed in all of the Co1–Co1 pairs at 2.74 Å and in all of the Co2–Co2 pairs at 2.78 Å. An element's sites are numbered as they come in the structure. The real crystal's pattern can be another.", "It isn't an altermagnet, since a translation takes one spin's atoms to the other's, which makes the two spins' bands the same at every k-point. None of the orders that were searched is one.", "The remaining notes are on the crystal's structure and ground state.", "In its magnetic order, a distortion strains the crystal by up to 1.4%, which is averaged out in the structure that is given."]}}